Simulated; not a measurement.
{"formula": "Na2RaCl4", "space_group": "Cmcm", "property": "spin–orbit splittings at the band edges", "method": {"name": "r²SCAN with spin–orbit coupling", "program": "dft", "known_error": "In our tests on 11 semiconductors with no atom heavier than tellurium, r²SCAN's split-off energies were typically 5% under the measured ones (in Carrier and Wei, arXiv:cond-mat/0403409), while its gaps are usually too narrow, and its spin splittings have had only one test against measurement (Sakano et al., arXiv:1205.3005)."}, "notes": ["The bands, and so the gap, were made self-consistent with spin–orbit coupling, with no atom moved.", "The crystal has an inversion, which with time reversal keeps every level twofold, so no band's spins are split.", "Coordinates of k are in the reciprocal axes of the conventional cell.", "The remaining notes are on the crystal's structure and ground state.", "Nearly all the compounds of Ra from which the hull is built are copies of like elements' compounds, so a missing competing phase is likelier than usual.", "The gap of a halide in r²SCAN+rVV10 is typically 25 to 35% too narrow, by our tests."], "structure": {"cell": {"a": 4.276, "b": 12.793, "c": 13.534}, "sites": [["Na", "8f", 0, 0.3693, 0.0599], ["Ra", "4c", 0, 0.1124, 0.25], ["Cl", "4a", 0, 0, 0], ["Cl", "4c", 0, 0.4326, 0.25], ["Cl", "8f", 0, 0.2717, 0.6146]], "relaxed_in": "r²SCAN+rVV10", "starting_structure": "a guess, made by putting other elements into another crystal's structure, with its cell estimated from like compounds, by learned potentials and a fit to DFT's volumes"}, "values": {"r²SCAN_gap_without_the_coupling_eV": 5.7, "r²SCAN_gap_with_the_coupling_eV": 5.67, "valence_top_at": "Γ", "conduction_bottom_at": "zone-boundary point k = (0, 1, 0)", "valence_spin_splitting_meV": 0, "valence_spin_splitting_coefficient_α_eV_Å": 0, "conduction_spin_splitting_meV": 0, "conduction_spin_splitting_coefficient_α_eV_Å": 0}, "ground_state": {"method": "r²SCAN+rVV10", "program": "dft", "energy_above_hull_meV_per_atom": 52, "magnetic_order": "none"}, "notes_on_the_results": {"notes": ["Without the coupling, neither edge is a threefold level that lies clear of the other bands, so no split-off energy is given."]}, "run_times": {"this_property": ["r²SCAN single point, 2 runs (14 atoms): 15 s (24 k-points) and 31 s (96 k-points) on 4 vCPUs (Intel Xeon).", "r²SCAN single point with band energies (14 atoms, 24 k-points, bands at 60 k-points): 13 s on 16 vCPUs (Intel Xeon).", "r²SCAN single point with band energies (14 atoms, 24 k-points, bands at 10 k-points): 19 s on 4 vCPUs (Intel Xeon).", "r²SCAN+SOC single point with band energies (14 atoms, 24 k-points, with a search for the band edges over many further k-points): 6.1 min on 16 vCPUs (Intel Xeon).", "Together these used 1.8 vCPU-hours."]}}